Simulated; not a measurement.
{"material": "amorphous In₄₀Zn₃₇Zr₂₃ oxide", "family": "amorphous oxide semiconductors", "design": {"base": "Zn", "second": "Zr", "second_percent": 23, "third": "In", "third_percent": 40, "fourth": null, "fourth_percent": 0}, "nominal_atomic_percent": {"In": 16.46, "O": 58.85, "Zn": 15.23, "Zr": 9.47}, "method": "One cell of this glass, which learned potentials quenched from the melt and DFT then relaxed. One cell's values scatter about the glass's. Springs kept the hot anions from pairing. So fast a quench leaves more disorder than a real glass has, and the composition may really crystallise or unmix. VASP then calculated the cells in r²SCAN+rVV10 at one k-point, without spin. A cell counts as relaxed if no force is over 0.15 eV/Å. A learned potential proposes how the ions follow a strain or a field, and directions in which it slides are pinned. That can leave one cell's modulus a fifth too high. The moduli are Voigt's averages, an upper bound. Neighbours are counted within 1.32 times the cation's usual distance to its three nearest anions, and their means are over the cations. The mean bond length averages each kind of bond's median. The formation energy is from the elements' crystals and molecules, whose runs had their own cutoff and k-meshes, with no correction. The electrons' responses are plain r²SCAN's. The spectrum is of independent electrons on a finer mesh, with the empty bands raised by HSE06's shift. Tauc's line is fitted where α is 30,000 to 200,000 per cm, and no gap is given where it ends well below the cells' lowest transitions. The index is at 633 nm, from ε∞ in a finite field, with that spectrum's dispersion.", "check_against_measurements": {"summary": "Against measurements on dense films and bulk glasses of oxides and oxynitrides, this method's mean error, and its root-mean-square error in a change, were: density 1% low and 5% (45 cases); Young's modulus 18% low and 21% (29 cases); index 1% high and 3% (34 cases); dielectric constant κ 3% low and 37% (76 cases); Tauc gap 13% low and 23% (31 cases, and 1 with no value). Over amorphous materials of all sorts, they were 1% high and 2% for 50 bond lengths, and 1% high and 13% for 53 coordination numbers. No formation energy or thermal conductivity was compared.", "properties": {"density": {"bar": "met", "least_change_taken_as_resolved": "12%"}, "Young's modulus": {"bar": "missed, with an error in a change of 21% (23% among films), against a bar of 11% and 64% for predicting no change", "least_change_taken_as_resolved": "26%"}, "refractive index": {"bar": "missed, with an error in a change of 4.1% among films, against a bar of 3.5% and 19% for predicting no change", "least_change_taken_as_resolved": "7%"}, "dielectric constant κ": {"bar": "missed, with an error in a change of 37% (45% among films), against a bar of 15% and 90% for predicting no change", "least_change_taken_as_resolved": "57%"}, "mean bond length": {"bar": "missed, with an error in a change of 2.7% among films, against a bar of 2% and 22% for predicting no change", "least_change_taken_as_resolved": "4%"}, "mean coordination number": {"bar": "missed, with an error in a change of 13% (15% among films), against a bar of 10% and 69% for predicting no change", "least_change_taken_as_resolved": "17%"}}}, "atoms_in_the_cell": {"In": 16, "O": 59, "Zn": 15, "Zr": 10}, "density_g_per_cm3": 5.957, "youngs_modulus_gpa": 99.019, "mean_coordination": 5.171, "mean_bond_length_angstrom": 2.096, "formation_energy_ev_per_atom": -2.227, "bulk_modulus_gpa": 118.983, "shear_modulus_gpa": 36.369, "failures": [], "structure_from_the_learned_potential": {"cubic_cell_side_angstrom": 10.943, "positions_angstrom": {"In": [[9.224, 9.5, 10.356], [8.886, 1.675, 0.25], [5.971, 5.145, 8.861], [0.857, 3.727, 9.241], [6.729, 1.636, 7.559], [0.725, 7.066, 10.677], [2.615, 6.147, 8.002], [6.381, 10.089, 1.265], [10.08, 3.803, 5.902], [4.068, 10.674, 6.866], [8.901, 9.057, 6.815], [1.388, 8.892, 8.303], [0.815, 10.69, 5.219], [5.267, 6.885, 2.726], [4.677, 10.418, 9.757], [2.438, 4.492, 4.076]], "O": [[8.589, 10.682, 1.208], [9.648, 2.988, 2.911], [4.856, 3.892, 10.16], [1.835, 3.708, 2.265], [7.128, 5.909, 2.849], [10.431, 5.596, 2.157], [5.856, 3.61, 7.379], [2.403, 0.022, 1.077], [1.299, 8.904, 4.243], [7.963, 0.157, 4.057], [5.088, 0.311, 3.116], [10.455, 1.483, 5.657], [4.087, 5.909, 4.449], [0.497, 6.925, 8.579], [1.362, 4.96, 10.921], [9.965, 3.57, 10.564], [0.763, 1.751, 8.376], [4.664, 6.055, 7.414], [4.342, 2.927, 2.011], [0.507, 9.521, 10.14], [10.688, 10.934, 3.426], [8.654, 2.648, 7.145], [9.591, 7.559, 0.285], [4.551, 9.069, 0.428], [6.181, 6.853, 10.126], [3.798, 3.233, 5.146], [1.468, 6.338, 4.173], [0.139, 1.602, 0.81], [10.836, 9.998, 7.035], [6.415, 3.425, 4.364], [4.169, 5.844, 1.244], [1.099, 3.738, 5.424], [9.891, 0.517, 9.65], [6.479, 6.25, 5.623], [7.498, 2.93, 1.36], [5.185, 9.17, 8.048], [9.451, 7.118, 6.162], [5.337, 0.792, 0.334], [7.251, 8.688, 5.592], [2.455, 2.44, 10.384], [3.706, 8.207, 2.967], [2.671, 10.521, 8.861], [2.425, 7.873, 6.786], [1.267, 8.015, 1.491], [7.486, 2.25, 9.582], [4.502, 9.092, 5.407], [8.853, 4.916, 4.661], [8.049, 5.44, 8.944], [8.635, 8.174, 8.678], [8.145, 10.925, 7.416], [2.585, 4.014, 7.967], [2.486, 0.694, 5.944], [6.511, 8.736, 2.878], [7.042, 9.805, 10.25], [10.411, 4.486, 7.863], [4.81, 1.136, 8.382], [2.753, 7.321, 9.734], [9.37, 8.116, 3.506], [5.686, 0.759, 5.814]], "Zn": [[3.942, 1.066, 1.675], [8.761, 3.669, 8.927], [2.233, 2.568, 6.416], [6.094, 2.565, 0.057], [9.025, 9.877, 2.906], [0.88, 0.386, 2.085], [2.896, 9.091, 1.483], [9.413, 1.413, 3.991], [4.357, 7.213, 10.751], [8.159, 6.632, 10.476], [3.817, 2.708, 8.9], [5.473, 7.779, 6.586], [6.698, 8.423, 8.992], [9.658, 6.349, 7.947], [5.014, 1.991, 4.153]], "Zr": [[1.155, 0.631, 10.105], [2.881, 7.814, 4.754], [8.133, 6.87, 4.653], [10.935, 3.823, 1.461], [9.856, 1.028, 7.588], [6.242, 10.17, 4.473], [7.78, 4.013, 3.042], [3.34, 4.056, 0.766], [5.313, 4.61, 5.718], [0.198, 7.301, 2.981]]}}, "structure_relaxed_by_dft": {"cubic_cell_side_angstrom": 10.922, "positions_angstrom": {"In": [[9.213, 9.474, 10.356], [8.879, 1.678, 0.243], [5.961, 5.137, 8.866], [0.857, 3.73, 9.221], [6.708, 1.636, 7.513], [0.745, 7.048, 10.657], [2.624, 6.135, 7.98], [6.358, 10.099, 1.278], [10.062, 3.814, 5.877], [4.056, 10.658, 6.841], [8.875, 9.033, 6.811], [1.37, 8.877, 8.284], [0.8, 10.653, 5.2], [5.268, 6.876, 2.756], [4.668, 10.392, 9.732], [2.429, 4.468, 4.069]], "O": [[8.566, 10.689, 1.214], [9.63, 2.979, 2.918], [4.837, 3.89, 10.164], [1.82, 3.683, 2.264], [7.141, 5.929, 2.798], [10.346, 5.564, 2.177], [5.852, 3.612, 7.377], [2.391, 0.015, 1.058], [1.261, 8.862, 4.239], [7.958, 0.143, 4.089], [5.129, 0.3, 3.053], [10.463, 1.471, 5.652], [4.042, 5.893, 4.457], [0.507, 6.905, 8.561], [1.378, 4.945, 0.0], [9.94, 3.595, 10.537], [0.784, 1.756, 8.338], [4.676, 6.043, 7.408], [4.317, 2.917, 2.075], [0.509, 9.491, 10.138], [10.66, 10.918, 3.413], [8.634, 2.648, 7.087], [9.597, 7.535, 0.316], [4.553, 9.056, 0.438], [6.187, 6.818, 10.148], [3.792, 3.221, 5.144], [1.448, 6.31, 4.145], [0.132, 1.616, 0.806], [10.808, 9.987, 7.034], [6.405, 3.447, 4.325], [4.163, 5.827, 1.282], [1.098, 3.729, 5.419], [9.899, 0.51, 9.632], [6.396, 6.265, 5.502], [7.489, 2.944, 1.333], [5.182, 9.155, 8.035], [9.425, 7.095, 6.146], [5.306, 0.808, 0.309], [7.222, 8.662, 5.601], [2.457, 2.428, 10.376], [3.708, 8.206, 2.977], [2.66, 10.501, 8.854], [2.44, 7.869, 6.781], [1.289, 7.963, 1.503], [7.489, 2.223, 9.537], [4.486, 9.08, 5.397], [8.831, 4.922, 4.647], [8.036, 5.423, 8.931], [8.623, 8.149, 8.677], [8.123, 10.904, 7.396], [2.59, 4.004, 7.959], [2.472, 0.676, 5.926], [6.515, 8.72, 2.885], [7.042, 9.767, 10.253], [10.396, 4.477, 7.841], [4.796, 1.131, 8.349], [2.768, 7.288, 9.723], [9.343, 8.119, 3.511], [5.659, 0.776, 5.771]], "Zn": [[3.912, 1.064, 1.657], [8.746, 3.659, 8.884], [2.204, 2.539, 6.426], [6.096, 2.557, 0.023], [8.999, 9.865, 2.897], [0.876, 0.407, 2.078], [2.89, 9.064, 1.477], [9.385, 1.415, 3.998], [4.365, 7.194, 10.755], [8.169, 6.599, 10.479], [3.819, 2.701, 8.888], [5.448, 7.759, 6.573], [6.683, 8.385, 8.995], [9.641, 6.338, 7.937], [5.011, 2.022, 4.057]], "Zr": [[1.172, 0.633, 10.077], [2.863, 7.788, 4.746], [8.103, 6.877, 4.624], [10.904, 3.816, 1.457], [9.831, 1.034, 7.573], [6.224, 10.144, 4.474], [7.783, 4.033, 3.014], [3.332, 4.055, 0.789], [5.293, 4.584, 5.701], [0.174, 7.277, 2.97]]}}, "run_times": ["melt and quench on the learned potential PET-MAD-S 1.6 (with VASP's single points, to correct its pressure), 6 runs (97 to 100 atoms): 2,109 to 10,356 s each on 16 vCPUs (AMD EPYC, Intel Xeon).", "r²SCAN+rVV10 relaxation in VASP, 6 runs (97 to 100 atoms): 726 to 2,451 s each on 16 vCPUs (AMD EPYC, Intel Xeon).", "r²SCAN response to a field in VASP, 4 runs (97 to 100 atoms): 2,122 to 3,531 s each on 16 vCPUs (AMD EPYC).", "r²SCAN+rVV10 force constants in VASP, 4 runs (97 to 100 atoms): 1,665 to 2,921 s each on 16 vCPUs (AMD EPYC, Intel Xeon).", "r²SCAN+rVV10 elastic constants in VASP, 6 runs (97 to 100 atoms): 2,613 to 4,269 s each on 16 vCPUs (AMD EPYC).", "HSE06 levels in VASP, 4 runs (97 to 100 atoms): 191 to 397 s each on 16 vCPUs (AMD EPYC, Intel Xeon).", "r²SCAN optical spectrum in VASP, 4 runs (97 to 100 atoms): 1,521 to 2,753 s each on 16 vCPUs (AMD EPYC)."]}